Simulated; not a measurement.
{"formula": "La3Cu4In7", "space_group": "C2/m", "property": "electric field gradients and quadrupole couplings", "method": {"name": "r²SCAN", "program": "dft", "known_error": "In our tests on 74 crystals, 83 quadrupole couplings of various elements lay typically 10% from the measured ones, and within 25% four times in five, though small ones can be far off."}, "notes": ["Spin–orbit coupling is left out, which can move the gradients at and beside In. In our tests it moved some heavy elements' by next to nothing, and Bi's in Bi₂Se₃ by over half."], "caution": "Some of these results are doubtful; see the notes after them.", "structure": {"cell": {"a": 17.003, "b": 4.524, "c": 10.189, "beta": 125.91}, "sites": [["La", "2a", 0, 0, 0], ["La", "4i", 0.3122, 0, 0.3013], ["Cu", "4i", 0.1304, 0, 0.8527], ["Cu", "4i", 0.3411, 0, 0.7231], ["In", "2c", 0, 0, 0.5], ["In", "4i", 0.1644, 0, 0.4258], ["In", "4i", 0.327, 0, 0.9677], ["In", "4i", 0.4939, 0, 0.7158]], "relaxed_in": "r²SCAN", "starting_structure": "a calculated one from the Alexandria database"}, "values": {"sites": null}, "ground_state": {"method": "r²SCAN", "program": "dft", "energy_above_hull_meV_per_atom": 31, "magnetic_order": "none"}, "notes_on_the_results": {"notes": ["The gradients are for atoms at rest. Vzz is the tensor's principal value of largest size, in 10²¹ V/m², and η its asymmetry. C_Q is the size of eQVzz/h, for ⁶³Cu, which has spin 3/2 and Q = −220 mb (Stone, IAEA, INDC(NDS)-0833, 2021). A site's number counts its element's sites in the structure's order. None is given as a value, since a gradient at Cu didn't settle.", "At Cu1, Vzz = +1.60 at 73° to its shortest bond (to In) and η = 0.31, so ⁶³Cu has C_Q = 8.51 MHz and its NQR line at 4.32 MHz.", "The gradient at Cu2 didn't settle, since its Vzz of about −0.10 changes by 0.05 on a coarser mesh of k-points.", "By Löwdin's projections, Cu1's d orbitals hold 9.73 electrons, and dxy + dx²−y² − (dxz + dyz)/2 − dz² is −0.01, with z along the axis of Vzz. These counts move charge from anions to cations, so they compare only between sites with like neighbours, and to about 0.03 electron. A positive imbalance makes Vzz more positive, but uneven p orbitals, which aren't counted, often outweigh it.", "Vzz at other sites: La1 −3.93, La2 +6.47 (with η = 0.89, so of unsure sign), In1 −11.0, In2 −13.1 (with η = 0.95, so of unsure sign), In3 +3.42, In4 +7.23.", "At another element's site that isn't called unsure, a coarser mesh of k-points may change the gradient by up to a quarter, or by 0.04 × 10²¹ V/m² where it is small."]}, "run_times": {"this_property": ["r²SCAN single point with electric field gradients, 2 runs (14 atoms): 13 s (288 k-points) and 28 s (675 k-points) on 16 vCPUs (AMD EPYC).", "r²SCAN single point (14 atoms, 288 k-points): 25 s on 16 vCPUs (Intel Xeon).", "Together these used 18 vCPU-minutes."]}}